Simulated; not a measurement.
{"material": "amorphous SiO₂/largely crystalline HfO₂ with an oxide layer of 50% Na and 50% Zr", "family": "dipole layers between amorphous silica and largely crystalline hafnia", "design": {"dopant": "Zr", "codopant": "Na", "share": 50}, "added_cations_1e14_per_cm2": {"Na": 3.63, "Zr": 3.63}, "method": "Learned potentials made this structure. NEP89 quenched the two films, and PET-MAD relaxed them, and then, with every mass set to 25 u, melted the middle of the stack at 5000 K, held it at 3200 K for 4.5 ps, cooled it to 1400 K in 9 ps and then to 100 K, and relaxed it. r²SCAN at 500 eV (PAW, Γ point, dipole correction) then relaxed it for up to 12 steps, towards 0.12 eV/Å. Atoms tagged 0 stayed where the potentials put them, and those tagged 2 moved as one body. The undoped stacks' and crystalline oxides' values were calculated beforehand in the DFT code, with the same PAW files. A threshold shift is the vacuum step of a blank, which is the same stack with a layer of HfO₂, less this stack's.", "check_against_measurements": "This method missed its check: for six elements, differences between mean shifts were 0.32 V off, where 0.25 was allowed and predicting no change gives 0.44. That supports a large change's direction, and not its size. The other quantities are unchecked. No measured shift was compared for Na. No measured shift was compared for Zr.", "limits": "There is no silicon channel, gate metal or fixed charge, and the layer was put at the interface by hand. The potentials have no explicit long-range electrostatics. PET-MAD's energies favour large dipoles more than r²SCAN's do, so it probably exaggerates differences between layers. The slab's free faces can set its gap. The melt's height is fixed by an assumed volume for each oxide, which the added thickness mostly repeats.", "note": "This is one small glass. Its step scatters from glass to glass by 0.6 to 1.2 V, depending on the layer, so only the mean of many is a prediction. A state's shares are as the DFT code divides it among the atoms, and another division would give other shares.", "zero_of_the_shifts": "The blank only adds HfO₂ to HfO₂, which should shift nothing, yet its vacuum step lies 0.26 ± 0.05 V from that of the stack with no layer, for an unknown cause. So the zero of these shifts is unsure by about that much, and those from the blank were mostly more negative than the measured ones.", "threshold_shift_of_all_cells_V": {"mean": -0.966, "standard_error": 0.083, "cells": 127, "mean_from_the_stack_with_no_layer": -0.701}, "r2SCAN": {"vacuum_step_hafnia_less_silica_eV": -1.232, "slab_gap_eV": 4.037, "highest_filled_state_shares": {"Si": 0.0, "O": 0.91, "Hf": 0.05, "Na": 0.04, "Zr": 0.0}, "lowest_empty_state_shares": {"Si": 0.01, "O": 0.34, "Hf": 0.16, "Na": 0.0, "Zr": 0.49}, "threshold_shift_V": -0.164, "largest_force_left_eV_per_angstrom": 0.46, "dopants": {"Na": {"effective_coordination_number": 4.0, "oxygen_bond_angstrom": 2.339, "share_of_its_oxygens_on_Si": 0.36, "share_of_its_oxygens_on_Hf": 0.57}, "Zr": {"effective_coordination_number": 5.0, "oxygen_bond_angstrom": 2.09, "share_of_its_oxygens_on_Si": 0.5, "share_of_its_oxygens_on_Hf": 0.39}}, "Si_O_Si_bridges": 45, "oxygens_on_one_Si": 7, "O_O_bonds": 0}, "structure_from_the_learned_potentials": {"cell_angstrom": [10.5, 10.5, 29.0], "elements": "Si O O Si O O O O O O O O O O Si O O O O Si O Si O Si O O O Si O O Si O Si Si O O O O O Si O O Si Si Si Si Si O O O O O O Si Si O O O Si Si Si Si O O O O O O Si Si O O O O Hf O O Hf Hf O O Hf O O O O O Hf Hf O O Hf Hf O O Hf O O O O O Hf O O O Hf Hf Hf O O Hf O O O Hf O O O O O O O O Hf O Hf Hf Hf Hf O O O O O O O O Hf Hf Hf Hf O O O O Na Zr O Zr O Zr O O Na O Zr O Na O Na O O", "tags": "100111110011010010000000101011011001100100010100000110010011110011111001221221222221111112221121211121212221121212221122112211212111221212221111111111111111111111", "positions_angstrom": [[5.541, 5.376, 10.046], [6.033, 1.217, 6.481], [3.886, 8.082, 8.797], [3.209, 4.885, 11.936], [1.078, 1.449, 12.128], [7.856, 8.592, 13.268], [9.761, 0.624, 10.207], [6.4, 4.048, 10.361], [4.447, 2.524, 8.208], [1.002, 2.716, 5.444], [3.088, 3.291, 12.415], [7.98, 3.04, 12.09], [8.086, 0.843, 8.167], [1.52, 7.948, 9.96], [3.244, 1.565, 8.737], [6.092, 9.52, 8.013], [1.777, 5.491, 11.632], [9.304, 9.105, 8.216], [6.905, 5.936, 6.209], [1.547, 9.244, 6.048], [5.449, 5.414, 8.46], [9.769, 4.477, 8.677], [0.288, 3.91, 7.576], [2.596, 6.413, 6.171], [6.3, 0.193, 12.68], [10.462, 9.365, 5.769], [8.119, 9.109, 10.418], [6.982, 0.121, 7.183], [3.925, 5.883, 13.025], [4.066, 5.042, 10.586], [2.14, 1.703, 6.059], [10.376, 4.432, 12.756], [3.555, 7.485, 13.423], [4.805, 9.402, 8.984], [7.857, 9.764, 6.115], [8.826, 3.396, 9.47], [2.258, 7.924, 12.534], [8.753, 5.523, 7.986], [1.642, 5.239, 5.573], [2.659, 1.821, 11.806], [5.622, 3.816, 6.308], [9.032, 7.354, 6.152], [8.516, 5.862, 6.422], [7.72, 10.225, 13.381], [4.952, 2.414, 6.657], [10.322, 0.452, 11.731], [9.152, 8.893, 6.58], [4.192, 6.049, 6.151], [2.104, 0.169, 5.507], [2.278, 7.878, 5.466], [9.487, 4.816, 5.562], [2.779, 1.936, 10.211], [0.409, 9.472, 11.842], [5.515, 5.344, 6.824], [2.284, 7.912, 8.548], [5.158, 9.662, 10.549], [2.138, 6.531, 7.726], [2.01, 1.713, 7.695], [8.758, 10.194, 9.296], [1.068, 8.065, 11.497], [0.15, 5.374, 11.458], [7.941, 3.886, 10.732], [3.814, 0.082, 8.575], [1.738, 9.137, 7.651], [0.183, 5.094, 9.852], [9.096, 0.518, 12.841], [6.259, 6.685, 10.735], [3.697, 0.635, 12.324], [4.913, 10.014, 12.11], [0.465, 4.179, 5.986], [3.65, 2.209, 5.709], [4.671, 8.62, 12.909], [7.322, 10.139, 23.49], [2.074, 3.128, 23.507], [7.633, 8.433, 19.371], [2.075, 10.133, 23.495], [4.518, 6.625, 23.556], [2.367, 8.352, 19.441], [5.947, 3.128, 22.015], [9.762, 3.132, 23.553], [7.322, 3.136, 23.483], [0.702, 10.134, 22.023], [9.764, 6.635, 23.547], [0.735, 4.923, 17.928], [10.497, 10.318, 16.035], [0.043, 2.818, 16.049], [3.525, 10.109, 19.818], [4.839, 3.13, 17.8], [7.364, 4.844, 19.468], [2.074, 6.635, 23.505], [4.518, 3.123, 23.551], [0.704, 3.134, 22.032], [2.338, 4.976, 19.334], [6.254, 3.082, 19.93], [10.087, 4.883, 21.738], [4.91, 10.139, 18.351], [2.11, 8.381, 21.543], [0.973, 10.054, 19.849], [8.731, 10.21, 19.569], [3.65, 1.151, 17.779], [7.359, 8.382, 21.538], [10.177, 6.743, 17.99], [10.085, 8.384, 21.732], [0.948, 6.669, 19.84], [2.114, 4.886, 21.55], [8.617, 8.383, 23.12], [3.366, 1.376, 23.128], [7.541, 1.44, 19.349], [3.44, 3.182, 19.351], [7.36, 4.891, 21.534], [2.415, 1.375, 19.459], [4.517, 10.126, 23.554], [8.677, 6.454, 19.279], [9.763, 10.133, 23.546], [8.613, 1.383, 23.117], [7.357, 1.384, 21.532], [1.013, 1.344, 18.04], [6.19, 6.67, 19.813], [10.086, 1.386, 21.733], [4.831, 1.376, 21.732], [3.752, 8.463, 17.838], [8.065, 2.918, 14.876], [4.836, 4.879, 21.741], [3.366, 8.375, 23.129], [3.63, 5.154, 17.686], [4.982, 6.705, 18.062], [8.614, 4.883, 23.12], [10.25, 10.082, 18.119], [5.948, 10.129, 22.021], [0.977, 3.142, 19.872], [7.635, 0.083, 14.94], [0.999, 8.33, 17.859], [2.11, 1.388, 21.544], [4.834, 8.377, 21.738], [8.937, 1.316, 17.638], [7.324, 6.634, 23.499], [6.171, 1.382, 17.888], [0.705, 6.634, 22.029], [5.953, 6.629, 22.026], [3.369, 4.876, 23.134], [10.398, 3.047, 18.064], [6.241, 10.194, 19.912], [9.157, 6.29, 16.236], [4.44, 3.074, 15.943], [6.05, 6.714, 16.111], [2.308, 2.085, 16.021], [8.581, 4.239, 13.574], [3.326, 7.495, 14.961], [7.93, 7.384, 11.555], [6.147, 4.791, 17.928], [9.246, 1.325, 15.653], [8.688, 3.332, 19.114], [8.563, 5.371, 11.212], [1.988, 8.849, 15.929], [7.735, 6.09, 13.685], [7.69, 7.251, 15.369], [8.954, 8.477, 17.752], [4.155, 5.296, 15.346], [3.513, 6.661, 19.659], [5.976, 1.937, 14.782], [10.278, 7.027, 11.709], [6.257, 8.554, 17.959]]}, "structure_after_r2SCAN": {"cell_angstrom": [10.5, 10.5, 29.0], "elements": "Si O O Si O O O O O O O O O O Si O O O O Si O Si O Si O O O Si O O Si O Si Si O O O O O Si O O Si Si Si Si Si O O O O O O Si Si O O O Si Si Si Si O O O O O O Si Si O O O O Hf O O Hf Hf O O Hf O O O O O Hf Hf O O Hf Hf O O Hf O O O O O Hf O O O Hf Hf Hf O O Hf O O O Hf O O O O O O O O Hf O Hf Hf Hf Hf O O O O O O O O Hf Hf Hf Hf O O O O Na Zr O Zr O Zr O O Na O Zr O Na O Na O O", "tags": "100111110011010010000000101011011001100100010100000110010011110011111001221221222221111112221121211121212221121212221122112211212111221212221111111111111111111111", "positions_angstrom": [[5.592, 5.379, 10.042], [6.033, 1.217, 6.481], [3.886, 8.082, 8.797], [3.191, 5.029, 11.794], [1.057, 1.618, 12.084], [7.846, 8.863, 13.215], [9.896, 0.681, 10.056], [6.512, 4.122, 10.46], [4.447, 2.524, 8.208], [1.002, 2.716, 5.444], [3.014, 3.456, 12.369], [8.116, 3.49, 12.397], [8.086, 0.843, 8.167], [1.51, 8.076, 9.935], [3.244, 1.565, 8.737], [6.092, 9.52, 8.013], [1.81, 5.733, 11.502], [9.304, 9.105, 8.216], [6.905, 5.936, 6.209], [1.547, 9.244, 6.048], [5.449, 5.414, 8.46], [9.769, 4.477, 8.677], [0.288, 3.91, 7.576], [2.596, 6.413, 6.171], [6.267, 0.424, 12.445], [10.462, 9.365, 5.769], [8.114, 9.306, 10.448], [6.982, 0.121, 7.183], [4.004, 6.087, 12.758], [4.099, 4.968, 10.486], [2.14, 1.703, 6.059], [10.449, 4.694, 12.678], [3.59, 7.61, 13.31], [4.805, 9.402, 8.984], [7.857, 9.764, 6.115], [8.902, 3.443, 9.626], [2.328, 8.179, 12.454], [8.753, 5.523, 7.986], [1.642, 5.239, 5.573], [2.635, 1.975, 11.767], [5.622, 3.816, 6.308], [9.032, 7.354, 6.152], [8.516, 5.862, 6.422], [7.671, 10.471, 13.15], [4.952, 2.414, 6.657], [10.363, 0.592, 11.599], [9.152, 8.893, 6.58], [4.192, 6.049, 6.151], [2.104, 0.169, 5.507], [2.278, 7.878, 5.466], [9.487, 4.816, 5.562], [2.769, 2.004, 10.183], [0.432, 9.633, 11.86], [5.515, 5.344, 6.824], [2.284, 7.912, 8.548], [5.087, 9.663, 10.552], [2.138, 6.531, 7.726], [2.01, 1.713, 7.695], [8.789, 10.239, 9.27], [1.086, 8.229, 11.464], [0.15, 5.57, 11.333], [8.058, 4.059, 10.903], [3.814, 0.082, 8.575], [1.738, 9.137, 7.651], [0.266, 5.18, 9.75], [9.067, 0.768, 12.63], [6.247, 6.737, 10.688], [3.658, 0.784, 12.31], [4.866, 10.158, 12.063], [0.465, 4.179, 5.986], [3.65, 2.209, 5.709], [4.691, 8.831, 12.982], [7.529, 10.413, 22.696], [2.281, 3.402, 22.713], [7.827, 8.687, 18.576], [2.281, 10.406, 22.701], [4.725, 6.899, 22.762], [2.577, 8.643, 18.66], [6.154, 3.402, 21.221], [9.969, 3.406, 22.759], [7.529, 3.409, 22.689], [0.908, 10.407, 21.229], [9.97, 6.909, 22.753], [0.952, 5.19, 17.135], [10.606, 10.665, 15.272], [0.086, 3.258, 15.218], [3.746, 10.388, 19.055], [5.064, 3.357, 17.092], [7.574, 5.126, 18.68], [2.281, 6.909, 22.711], [4.725, 3.397, 22.757], [0.911, 3.408, 21.238], [2.526, 5.204, 18.58], [6.47, 3.361, 19.143], [10.294, 5.157, 20.944], [5.128, 10.41, 17.564], [2.317, 8.654, 20.749], [1.186, 10.37, 19.038], [8.945, 10.398, 18.741], [3.854, 1.386, 17.01], [7.566, 8.656, 20.744], [10.431, 6.986, 17.255], [10.292, 8.658, 20.938], [1.122, 6.939, 19.045], [2.32, 5.159, 20.756], [8.824, 8.657, 22.326], [3.573, 1.649, 22.334], [7.767, 1.713, 18.574], [3.645, 3.409, 18.631], [7.567, 5.164, 20.74], [2.609, 1.621, 18.658], [4.724, 10.399, 22.76], [8.888, 6.76, 18.51], [9.97, 10.407, 22.752], [8.82, 1.657, 22.323], [7.564, 1.658, 20.738], [1.228, 1.652, 17.186], [6.378, 6.984, 19.003], [10.293, 1.66, 20.939], [5.037, 1.65, 20.938], [4.006, 8.737, 17.136], [8.026, 3.32, 14.987], [5.043, 5.153, 20.946], [3.573, 8.649, 22.335], [3.838, 5.339, 17.002], [5.097, 6.934, 17.303], [8.821, 5.157, 22.326], [10.45, 10.378, 17.304], [6.155, 10.403, 21.227], [1.164, 3.414, 19.078], [7.576, 0.511, 14.653], [1.188, 8.623, 17.086], [2.317, 1.662, 20.75], [5.041, 8.651, 20.944], [9.187, 1.611, 16.963], [7.53, 6.908, 22.705], [6.384, 1.642, 17.176], [0.911, 6.908, 21.234], [6.16, 6.903, 21.232], [3.576, 5.15, 22.34], [10.569, 3.325, 17.289], [6.462, 10.394, 19.113], [9.216, 6.303, 15.602], [4.607, 3.289, 15.261], [6.074, 6.931, 15.417], [2.457, 2.522, 15.172], [8.938, 4.748, 14.0], [3.257, 7.468, 14.821], [7.916, 7.44, 11.537], [6.35, 5.052, 17.169], [9.306, 1.666, 14.904], [8.9, 3.631, 18.378], [8.697, 5.604, 10.983], [2.029, 9.276, 15.083], [7.902, 6.438, 13.378], [7.767, 7.737, 15.149], [9.138, 8.661, 16.811], [4.387, 5.395, 14.808], [3.66, 6.92, 18.904], [6.158, 2.489, 13.925], [10.31, 7.213, 11.663], [6.585, 8.841, 17.014]]}, "run_times": ["melt and quench of 2 cells with the learned potential PET-MAD, 64 runs (162 atoms): 2,088 to 6,656 s each on 4 vCPUs (AMD EPYC, Intel Xeon).", "r²SCAN relaxation, 127 runs (162 atoms): 109 to 982 s each on 16 vCPUs (AMD EPYC, Intel Xeon).", "HSE06 single point, 4 runs (162 atoms): 477 to 1,001 s each on 16 vCPUs (AMD EPYC, Intel Xeon)."]}